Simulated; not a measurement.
{"material": "amorphous Zn₆₈W₂₀In₁₂ oxide", "nominal_atomic_percent": {"In": 4.88, "O": 59.35, "W": 8.13, "Zn": 27.64}, "how_its_cells_were_made": "The learned potential PET-MAD-S 1.6 cooled 6 melts of about 100 atoms (starting temperature 2500 to 4200 K) at 55 to 93 K/ps, with its pressure corrected to DFT's, to 45% of their starting temperature, and then to 300 K in a few ps. VASP, in r²SCAN+rVV10 without spin, then relaxed each glass's atoms and volume at 0 K. Springs kept the hot anions from pairing. So fast a quench leaves more disorder than a real glass has, and the composition may really crystallise or unmix.", "cell": "Number 2 of 6. One cell's values scatter about the glass's.", "atoms_in_the_cell": {"In": 6, "O": 61, "W": 8, "Zn": 28}, "structure": {"method": "A learned potential's quench, last relaxed in r²SCAN+rVV10 by our DFT code.", "cubic_cell_side_angstrom": 11.063, "positions_angstrom": {"In": [[5.9, 7.61, 8.41], [9.87, 0.35, 1.65], [3.73, 0.4, 4.48], [4.08, 10.42, 9.7], [3.62, 8.35, 3.97], [7.83, 4.43, 7.64]], "O": [[7.77, 8.46, 9.4], [5.14, 6.47, 6.32], [3.06, 4.35, 7.3], [4.83, 5.5, 0.67], [1.77, 7.41, 4.18], [4.89, 9.32, 8.12], [9.05, 9.6, 0.55], [7.58, 5.38, 5.7], [0.84, 9.16, 9.88], [8.34, 2.48, 8.58], [8.29, 0.2, 3.16], [1.53, 2.39, 8.04], [6.57, 7.42, 0.34], [9.26, 3.26, 6.34], [8.0, 7.82, 4.09], [10.66, 7.47, 2.12], [1.93, 5.67, 9.33], [6.05, 3.32, 7.37], [6.33, 5.8, 3.52], [6.44, 2.76, 4.32], [10.79, 1.94, 2.54], [4.39, 7.35, 2.29], [3.91, 1.86, 5.96], [10.72, 6.83, 10.53], [1.0, 4.64, 2.12], [0.38, 4.9, 7.18], [4.19, 7.08, 9.64], [6.26, 5.6, 8.77], [0.52, 10.19, 1.7], [9.14, 5.82, 8.27], [9.43, 4.85, 3.7], [10.55, 6.7, 5.34], [3.37, 0.76, 0.28], [5.79, 1.05, 1.71], [7.85, 2.78, 2.31], [2.51, 10.75, 8.28], [9.12, 1.41, 0.07], [1.78, 7.85, 7.09], [3.15, 3.38, 10.05], [3.36, 4.58, 3.87], [7.38, 7.86, 6.76], [3.15, 9.76, 5.41], [3.97, 3.1, 1.58], [0.28, 9.49, 4.82], [5.92, 0.27, 4.31], [4.69, 1.31, 9.15], [10.23, 0.69, 8.28], [10.31, 8.76, 7.24], [2.26, 1.44, 3.37], [11.06, 3.78, 9.7], [5.64, 8.34, 4.51], [7.69, 0.83, 6.46], [6.72, 9.33, 1.91], [3.53, 10.16, 2.78], [1.03, 3.69, 4.76], [8.26, 4.71, 0.07], [4.15, 9.08, 0.26], [10.39, 1.02, 5.56], [2.26, 7.02, 0.64], [5.99, 2.94, 10.69], [6.37, 10.46, 10.57]], "W": [[6.63, 6.93, 5.38], [9.28, 1.5, 6.87], [3.97, 7.18, 0.36], [4.22, 2.43, 11.01], [0.36, 8.13, 5.97], [7.39, 9.12, 0.02], [1.39, 4.2, 8.41], [6.89, 1.41, 3.06]], "Zn": [[10.35, 3.74, 2.5], [6.54, 5.39, 10.73], [7.93, 2.87, 0.33], [8.97, 7.65, 8.03], [2.33, 3.27, 2.67], [5.01, 10.25, 1.6], [3.22, 9.23, 7.19], [10.05, 2.17, 9.68], [7.16, 9.63, 3.89], [0.62, 10.56, 8.66], [6.46, 2.04, 8.87], [7.58, 4.33, 3.92], [4.68, 5.15, 2.65], [4.79, 4.82, 7.74], [10.81, 8.63, 0.34], [6.44, 7.4, 2.41], [2.16, 0.16, 1.81], [3.18, 1.49, 7.76], [2.91, 3.61, 5.54], [0.68, 8.75, 3.03], [0.53, 1.8, 4.3], [0.53, 6.05, 0.97], [1.2, 7.4, 9.3], [1.63, 5.54, 3.81], [10.48, 4.58, 5.48], [5.91, 1.98, 6.01], [9.72, 5.28, 10.03], [9.5, 6.8, 3.48]]}}, "density": {"method": "The volume that VASP's r²SCAN+rVV10 gave after the learned potential's quench.", "known_error": "It was 4% from the measured density (root mean square) in 45 oxide glasses and dense films.", "g_per_cm3": 6.09}, "thermal_conductivity": {"method": "Calculated by the harmonic theory of Allen and Feldman, in r²SCAN+rVV10 without spin, by our plane-wave PAW DFT code. That relaxed the cell's atoms again at its volume, to 0.003 eV/Å, and found its force constants by perturbation theory, at 500 eV and Γ. They were interpolated to 4×4×4 wavevectors, with the long-ranged forces of the Born charges. A mode's diffusivity sums its couplings to the others by the heat flux, and we gave that sum's delta function a Gaussian's standard deviation of 0.92 meV, which is four spacings of the lower half of the modes. The modes have Bose–Einstein statistics, and the structure is frozen at every temperature. Anharmonicity, the long free paths of sound waves, any electrons' heat and a film's interfaces are left out.", "known_error": "It usually reads low, and it failed its check on films. For about 55 bulk oxide glasses at room temperature, it gave a median 0.8 of the measured value, and 0.65 to 1.1 for eight in ten. About a quarter of those were measured as diffusivities, which we multiplied by our own heat capacities. For 19 oxide and nitride films the median was 0.8 too, but that range was 0.5 to 1.6, and it predicted the changes between one laboratory's films no better than assuming none. In–Zn and In–Ga–Zn oxides read 0.45 to 0.75, and no oxide of Hf or Zr could be checked. Other temperatures are nearly unchecked, and the cold values can be much lower still, as Si₃N₄'s was at 100 K.", "at_300_k_w_per_m_k": 0.615, "along_x_y_and_z_at_300_k_w_per_m_k": [0.614, 0.594, 0.637], "by_temperature_w_per_m_k": {"100 K": 0.373, "150 K": 0.472, "200 K": 0.538, "250 K": 0.583, "300 K": 0.615, "400 K": 0.655, "500 K": 0.677, "600 K": 0.69}}, "dielectric_response": {"method": "Perturbation theory in r²SCAN+rVV10 by our DFT code, on a shifted 2×2×2 mesh, with the ions' part from the harmonic modes at Γ. One soft mode can dominate that part in a cell.", "known_error": "These weren't themselves checked against measurements. In 356 oxide cells both constants were a median 2% above those of a method in VASP, whose static constant erred by about 25% against measured oxides. That one was 1.6 to 1.8 times too high for five of nine films with much La or Zr, and only 0.4 to 0.6 of the four highest measured constants, those of Nb₂O₅, SrTa₂O₆, LaLuO₃ and a bismuth borate.", "electronic_dielectric_constant": 4.04, "static_dielectric_constant": 13.8, "mean_born_charges_e": {"In": 3.28, "O": -2.01, "W": 5.3, "Zn": 2.17}}, "run_times": ["r²SCAN+rVV10 relaxation, perturbation theory with a field and Allen–Feldman sums in our DFT code (103 atoms): 622 s on 16 vCPUs (AMD EPYC)."]}